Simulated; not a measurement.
{"formula": "Hg5Te4S", "space_group": "R3m", "property": "core-level shift in X-ray photoemission", "of": {"line": "Te 3d", "reference": "NiTe₂, in space group 164"}, "method": {"name": "r²SCAN without spin–orbit coupling, with a core electron taken out of one atom in a supercell of 160 atoms, and the valence electrons relaxed (ΔSCF). Our own script subtracts the reference crystal's result", "program": "VASP 6.6.1", "known_error": "In our tests on 43 lines of metals it missed the measured shifts by 0.3 eV on average, and Pd's and Pt's in intermetallics were about 0.6 too high."}, "notes": ["The sites of Te are numbered as the structure lists them, and a value without a site is the mean over its atoms.", "A positive shift is a higher binding energy than the reference's. The initial-state part is from the level's depth in the ground state, and the screening part is positive where the hole is screened less well than in the reference. Satellites, vibrations and surfaces are left out.", "The level's depth is from the crystal's own cell, and the screening part from two runs of the supercell with the same settings, with the hole and without. There the hole's atom is a species of its own, and the others may have softer PAW files.", "The reference was calculated at its measured structure."], "caution": "Some of these results are doubtful; see the notes after them.", "values": {"binding_energy_from_the_fermi_level_eV": 572.41, "binding_energy_shift_eV": -0.21, "initial_state_part_eV": -0.63, "screening_part_eV": 0.42, "binding_energy_from_the_fermi_level_by_site_eV": {"Te1": 572.43, "Te2": 572.44, "Te3": 572.38, "Te4": 572.36}, "binding_energy_shift_by_site_eV": {"Te1": -0.19, "Te2": -0.18, "Te3": -0.24, "Te4": -0.26}, "initial_state_part_by_site_eV": {"Te1": -0.6, "Te2": -0.59, "Te3": -0.67, "Te4": -0.66}, "screening_part_by_site_eV": {"Te1": 0.41, "Te2": 0.41, "Te3": 0.44, "Te4": 0.4}, "counted_from": "the Fermi level", "reference_counted_from": "the Fermi level"}, "structure": {"cell": {"a": 4.53, "c": 55.433}, "sites": [["Hg", "3a", 0, 0, 0], ["Hg", "3a", 0, 0, 0.1949], ["Hg", "3a", 0, 0, 0.3904], ["Hg", "3a", 0, 0, 0.5973], ["Hg", "3a", 0, 0, 0.7925], ["Te", "3a", 0, 0, 0.1443], ["Te", "3a", 0, 0, 0.5467], ["Te", "3a", 0, 0, 0.742], ["Te", "3a", 0, 0, 0.9489], ["S", "3a", 0, 0, 0.3444]], "relaxed_in": "r²SCAN+rVV10", "starting_structure": "a calculated one from the Alexandria database"}, "ground_state": {"method": "r²SCAN+rVV10", "program": "our DFT code", "energy_above_hull_meV_per_atom": 34, "magnetic_order": "none"}, "notes_on_the_results": {"notes": ["The crystal has too few states at the Fermi level to take the hole's electron, so the supercell is left charged, with no correction for that. The energies may be too low by 0.1 to 0.3 eV.", "The remaining notes are on the crystal's structure and ground state.", "The ground state's bands, in r²SCAN+rVV10, touch or overlap only slightly, and that functional can close a real gap."]}, "run_times": {"this_property": ["VASP, r²SCAN ground state with its core levels, 2 runs: 87 s (3 atoms, 3,757 k-points) and 2.4 min (10 atoms, 289 k-points) on 16 vCPUs (AMD EPYC).", "VASP, r²SCAN ΔSCF core-level binding energy from a ground state and a core-hole run, 9 runs: from 10 min (54 atoms, 25 k-points) to 1.9 h (160 atoms, 9 k-points) on 16 vCPUs, summing to 9.8 h.", "Together these used 158 vCPU-hours.", "Its runs, timed or not, include those on its reference."]}}